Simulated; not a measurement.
{"formula": "Li15Pd4", "space_group": "I-43d", "property": "dilute substitutional solute", "of": {"solute": "Bi"}, "method": {"name": "r²SCAN supercell, relaxed in a fixed cell and corrected for its strain", "program": "dft", "known_error": "In pure non-magnetic metals, plain r²SCAN missed 22 measured heats of solution by 0.13 eV on average and up to 0.5, 32 changes of volume by 0.6 Å³ and up to 3.8, with transition metals' the worst, and 18 bindings with a vacancy by 0.07 eV and up to 0.2, and all three heats at saturation were 0.3 to 0.7 eV too high; no compound was checked."}, "notes": ["One atom of Bi took the place of one of Pd or Li in a supercell of 76 atoms that repeats every 10.6 Å, and the atoms were relaxed in the fixed cell. Each of three unlike sites was calculated.", "An element's sites are numbered in the order in which the structure lists them."], "structure": {"cell": {"a": 10.6}, "sites": [["Li", "12a", 0.375, 0, 0.25], ["Li", "48e", 0.0398, 0.38, 0.1545], ["Pd", "16c", 0.2049, 0.2049, 0.2049]], "relaxed_in": "r²SCAN", "starting_structure": "a calculated one from the Materials Project"}, "values": {"replaces": "Pd", "heat_of_solution_from_its_element_eV": -2.02, "chemical_potential_of_the_replaced_atom_for_that_heat_from_its_element_eV": -1.1, "heat_of_solution_at_saturation_eV": 0.5, "change_of_volume_Å3_per_solute_atom": 18.7}, "ground_state": {"method": "r²SCAN", "program": "dft", "energy_above_hull_meV_per_atom": 0, "magnetic_order": "none"}, "notes_on_the_results": {"notes": ["Its heat of solution on Pd is −2.02 eV, counted from rhombohedral Bi (space group R-3m), so dissolving it gives off heat. That is for the growth of the host that favours the solute most, with a chemical potential, counted from the element at 0 K, of −1.10 eV for Pd, in equilibrium with elemental Li. The heat would be −1.11 eV on Li2 and −0.96 eV on Li1, in the growth that favours each. So those differences needn't be site preferences. The Bi prefers the site of Pd to that of Li2 by 0.95 eV where the host is grown poorest in Pd, and the site of Pd to that of Li2 by 0.74 eV where it is poorest in Li. At saturation the heat on Pd is 0.50 eV, with chemical potentials, counted from the elements at 0 K, of −2.53 eV for Bi and −1.10 eV for Pd, in equilibrium with elemental Li and solid Li₃Bi from the Materials Project. The higher the heat at saturation, the less dissolves.", "With the Bi on Pd, relaxing moves the nearest atoms: 12 Li by 0.07 to 0.18 Å outwards. The Bi stays on the site, and as nearest neighbours has 12 Li at 2.79 to 2.93 Å. By the cell's stress and the host's bulk modulus, each atom of Bi would swell the crystal by 18.7 Å³, or 120% of a mean atom's volume. For the fixed cell's strain, 0.02 eV has been taken off its energy there. For a large misfit, larger cells changed the heats by up to 0.2 eV in our three tests, and may change them by more. This state has no moments, and no run started with one on the solute.", "On Li2 the Bi would change the volume by +9.4 Å³, and has 10 Li at 2.78 to 3.31 Å and 3 Pd at 2.78 to 2.89 Å. On Li1 it would change the volume by +11.8 Å³, and has 8 Li at 2.81 to 2.85 Å and 4 Pd at 2.90 Å.", "No site between the atoms was calculated. Each cell was relaxed again after the Bi had been pushed 0.3 Å off its place, so that no symmetry could hold it. That gained no more than 0.02 eV. A lower form may still have been missed. Zero-point motion and the entropy of vibrations are left out."]}, "run_times": {"this_property": ["Choice of a supercell: 3 s on 16 vCPUs (AMD EPYC).", "r²SCAN single point, 9 runs: from 18 s (38 atoms, 256 k-points) to 7.9 min (76 atoms, 128 k-points) on 16 vCPUs, summing to 19 min.", "r²SCAN relaxation in a fixed cell, 9 runs (76 atoms, 3×3×3 k-mesh): from 21 s (5 steps) to 2.3 min (4 steps) on 16 vCPUs, summing to 9.2 min.", "Together these used 7.6 vCPU-hours.", "Its runs, timed or not, include those on the perfect crystal, but not any shared ones behind its elements' energies and its competing phases."]}}